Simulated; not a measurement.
{"formula": "LaRh2P2", "space_group": "P4/nmm", "property": "electric field gradients and quadrupole couplings", "method": {"name": "r²SCAN", "program": "dft", "known_error": "In our tests on 74 crystals, 83 quadrupole couplings of various elements lay typically 10% from the measured ones, and within 25% four times in five, though small ones can be far off."}, "notes": ["The gradients are for atoms at rest. Vzz is the tensor's principal value of largest size. A coupling is the size of eQVzz/h, for the isotope's tabulated quadrupole moment Q (Stone, IAEA, INDC(NDS)-0833, 2021). A site's number counts its element's sites in the structure's order."], "values": {"sites": {"La": {"Vzz_1e21_V_per_m2": -1.19, "asymmetry": 0.0, "Vzz_axis": "along c (towards a neighbouring Rh)", "isotope": "139La", "quadrupole_coupling_size_MHz": 5.92, "highest_NQR_line_MHz": 1.27}, "Rh1": {"Vzz_1e21_V_per_m2": -4.87, "asymmetry": 0.0}, "Rh2": {"Vzz_1e21_V_per_m2": -2.71, "asymmetry": 0.0}, "P1": {"Vzz_1e21_V_per_m2": -3.82, "asymmetry": 0.0}, "P2": {"Vzz_1e21_V_per_m2": -0.41, "asymmetry": 0.0}}}, "structure": {"origin_choice": 2, "cell": {"a": 4.201, "c": 9.608}, "sites": [["La", "2c", 0.25, 0.25, 0.258], ["Rh", "2a", 0.75, 0.25, 0], ["Rh", "2c", 0.25, 0.25, 0.6094], ["P", "2b", 0.75, 0.25, 0.5], ["P", "2c", 0.25, 0.25, 0.8631]], "relaxed_in": "r²SCAN", "starting_structure": "a calculated one from the Materials Project"}, "ground_state": {"method": "r²SCAN", "program": "dft", "energy_above_hull_meV_per_atom": 2, "magnetic_order": "none"}, "notes_on_the_results": {"notes": ["At Rh1, Rh2, P1 and P2, a coarser mesh of k-points may change the gradient by up to a quarter, or by 0.04 × 10²¹ V/m² where it is small."]}, "run_times": {"this_property": ["r²SCAN single point with electric field gradients, 2 runs (10 atoms): 11 s (1,152 k-points) and 25 s (2,352 k-points) on 16 vCPUs (Intel Xeon)."]}}